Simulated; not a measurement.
{"formula": "Ti4Fe3Co2", "space_group": "P-3m1", "property": "orbital make-up of the electronic states", "method": {"name": "r²SCAN, with Löwdin's projections of the states", "program": "our DFT code", "known_error": "In our tests on 61 crystals, our DFT code and VASP agreed within 0.05 eV on a centre and 1 point on a share nine times in ten, but another choice of orbitals often changes a share by 10 to 60% of itself, and typically moves a centre by 0.1 eV, or by 0.3 for an early metal's d and 0.7 for a metal's p."}, "notes": ["Our DFT code projects the states on free atoms' orbitals, made orthogonal by Löwdin's method, and our own script averages over energy, so counts and shares are approximate.", "A shell's centre is the mean energy of the middle 80% of its filled states, over all its element's atoms, and its marks are the means around their 10% and 90% points. Its count includes its share of the bonds, so a formally empty shell has one too.", "Energies are from the Fermi level, and states are counted down to −12 eV, or −17 for Ti 3d. A shell may have gaps between its marks, so its centre is a mean and needn't be a level. Weight in a distant band can pull a mark far out, and the centre too.", "Densities of states are of both spins, and are converged to about 5%, except beside narrow peaks and in dips. Those at the Fermi level are averaged over about 0.1 eV, so beside a steep edge they take in its tail.", "The rest of the states lies in shells that aren't named, such as most elements' outer s, or in no orbital, as between the atoms. Most metals' empty p shells aren't projected on, so their neighbours' counts and shares take in part of that weight.", "The remaining notes are on the crystal's structure and ground state.", "r²SCAN puts the magnetic metals Cr, Fe and Co too low in energy beside many of their compounds, so one that has been made can seem unstable, most of all where that element is among its competing phases.", "r²SCAN can give a metal moments that are too large, or that the real one lacks, and can choose the wrong order."], "structure": {"cell": {"a": 4.193, "c": 7.847}, "sites": [["Ti", "2c", 0, 0, 0.3269], ["Ti", "2d", "1/3", "2/3", 0.1068], ["Fe", "1a", 0, 0, 0], ["Fe", "2d", "1/3", "2/3", 0.4563], ["Co", "2d", "1/3", "2/3", 0.7759]], "relaxed_in": "r²SCAN", "starting_structure": "a calculated one from the Alexandria database"}, "values": {"filled_shells": {"Ti 3d": {"electrons_per_atom": 2.9, "centre_eV": -2.25, "lower_mark_eV": -4.1, "upper_mark_eV": -0.7}, "Fe 3d": {"electrons_per_atom": 6.8, "centre_eV": -2.4, "lower_mark_eV": -4.1, "upper_mark_eV": -0.9}, "Co 3d": {"electrons_per_atom": 7.8, "centre_eV": -2.7, "lower_mark_eV": -4.0, "upper_mark_eV": -1.4}}, "states_at_the_fermi_level_per_eV_per_atom": 0.41, "mean_states_per_eV_per_atom_in_ranges_from_the_fermi_level": {"−1.5 to 0 eV": 0.91, "−0.3 to 0 eV": 0.42, "0 to 0.3 eV": 0.51, "0 to 1.5 eV": 1.17}, "shares_at_the_fermi_level_percent": {"Ti 3d": 50, "Fe 3d": 17, "Co 3d": 9, "the rest": 24}, "states_at_the_fermi_level_per_eV_per_atom_of_its_element": {"Ti 3d": 0.46, "Fe 3d": 0.21, "Co 3d": 0.17}}, "ground_state": {"method": "r²SCAN", "program": "our DFT code", "energy_above_hull_meV_per_atom": 49, "magnetic_order": "ferrimagnetic"}, "notes_on_the_results": {"notes": ["Within 1.5 eV of the Fermi level the density of states, per eV and atom and averaged over about 0.1 eV, is highest (1.99) at +1.35 eV. Within 1.5 eV of the Fermi level it is lowest (0.38) at −0.35 eV."]}, "run_times": {"this_property": ["Our DFT code, r²SCAN single point with density of states (9 atoms, 500 k-points, 2,916-point k-mesh for the density of states, spin-polarised): 39 s on 16 vCPUs (AMD EPYC)."]}}